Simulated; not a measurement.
{"film": "amorphous InGaZnO₄ (cooled at 3 K/ps)", "defect": "an oxygen vacancy", "method": "Plane-wave PAW DFT in VASP 6.6.1, with the potentials In_d, Ga_d_GW, Zn, O and H, at 450 eV, in a periodic amorphous cell of about 72 metal atoms, made self-consistent at the one k-point (¼, ¼, ¼). Each run begins with a rough one in PBEsol, which in a charged cell gives a BRMIX warning, as it starts from neutral atoms. Every run is a single point at a structure that r²SCAN relaxed in our DFT code, in a cell that a learned potential had quenched. A defect's structure is a minimum from a search about one site. It needn't be the lowest there, nor its charge the stable one. The cell has one defect for about 100 O, and a uniform background cancels any charge. Its O are matched to the perfect film's by the least movement, which also names any vacant site, and a distance from the defect is from the nearest of that site and its H. r²SCAN and LAK are meta-GGAs, and HSE06 is a screened hybrid. A hyperfine coupling, as ESR or ENDOR sees it, is between the cell's one unpaired electron and a nucleus, with the atoms at rest, scalar relativity and no spin–orbit coupling. It has an isotropic (Fermi contact) part and a dipolar one, and its principal values include both. The core's polarisation is included for O, and left out for the metals. The nuclear g-factors are 5.586 for ¹H, −0.758 for ¹⁷O, 1.231 for ¹¹⁵In, 1.344 for ⁶⁹Ga and 0.350 for ⁶⁷Zn, from PySCF's table. An atom's spin is that within its own sphere, so the atoms' spins add up to less than one, and H's small sphere holds only about 37% of a neutral H atom's. The spread is the share of the atoms over which the spin lies, by the participation ratio of their spins' sizes. The pattern's standard deviation is that in field of all the ESR lines together, resolved splittings included, from the couplings of all the cell's In, Ga and H, taken as those isotopes, over all directions, at a g of 2 and in a much greater field. It isn't one line's width, and where one nucleus gives most of it, ESR may see separate lines. In, Ga and Zn count as bonded to O within 2.65, 2.35 and 2.5 Å, and to H within 2.45, 2.2 and 2.25, and H to O within 1.3.", "film's_making": "The film is modelled by 8 cubic, periodic and stoichiometric cells of 168 atoms, with no surface and no hydrogen of their own. A learned potential cooled each from a melt, at 3 K/ps from 1,900 to 700 K, at no pressure. r²SCAN relaxed the cells to zero pressure, though a cube keeps a shear stress of about 1 GPa, and aged them: it put a vacancy (neutral, and +2) or a proton at each O, or a hydride beside each metal atom, relaxed, undid that and relaxed again, and kept any form that was over 0.04 eV lower with no O–O or metal–metal bond. A wider search can still find lower ones. A sputtered or ALD film isn't made so, and its structure may differ.", "known_errors": "Such a form is almost never the stable one, and many sites have none. Of about 2,100, 99% lay over the mean of the two neighbouring charges in HSE06, and a neutral H atom by 1.7 to 3.2 eV. In eight small radicals in r²SCAN, each element's largest principal values were on average within 3% of those of PySCF with all electrons. In another, whose spin lies in a p orbital of O, r²SCAN's isotropic part there was 50% too large, and HSE06's 4%. At a Zn with spin in its d shell, the core's term that is left out can exceed the isotropic coupling. In six defects' cells in r²SCAN, four k-points moved the largest isotropic coupling by at most 3%, though in three the gap closed, so a larger cell, which wasn't tried, might not hold the electron so. LAK's and HSE06's values are at r²SCAN's structure, and would differ at their own. No second code has repeated a film.", "lab_check": "Against the largest principal values at ten nuclei, of interstitial Zn in ZnSe, H in CaF₂, muonium in MgO and the radicals ZnH, GaO and InO, HSE06's median miss was 5%, with eight within 30%, which passes our bars of 15% and three quarters. r²SCAN's was 5%, and LAK's 6%. But the only Ga and In among them, in GaO and InO, were 46 and 68% too small in HSE06, 30 and 44% in r²SCAN, and 10 and 12% in LAK. We found no measured coupling of a vacancy, or in a film.", "series": "Hyperfine couplings: oxygen vacancies in amorphous InGaZnO₄ (cooled at 3 K/ps)", "cell": {"name": "cell 2, site 92", "atoms_with_no_defect": "In24 Ga24 Zn24 O96", "side_Å": 12.95, "film's_density_g/cm³": 5.88}, "charge": "+1", "metals_about_the_vacant_site_in_the_perfect_film": "In2Zn", "atoms_within_4_Å_of_the_defect_or_described_below,_by_their_numbers_in_this_cell,_xyz_in_Å": "the vacant site: 0.00 0.00 0.00; O 147: 0.69 0.95 -1.54; In 23: -0.03 -1.48 -1.40; In 0: -1.11 -0.45 1.67; Zn 56: -0.16 2.05 0.07; O 83: 0.15 1.48 1.93; O 142: -2.36 -1.50 0.30; Ga 25: 2.40 1.39 -0.93; O 87: -2.65 0.98 1.21; O 115: 0.42 -1.07 2.96; O 86: 2.00 -1.79 -1.72; O 107: 3.20 0.09 0.24; O 139: -1.75 2.74 -0.77; O 72: 1.70 2.95 -0.05; Zn 48: 1.50 0.54 3.02; Ga 45: 3.08 -1.76 -0.26; Ga 44: -3.61 -0.05 -0.05; O 155: -0.77 -3.52 -0.66; O 96: -1.08 -1.66 -3.12; In 18: 0.24 2.11 -3.44; In 12: -0.26 -5.45 -1.25", "electrons": "one more than O²⁻, OH⁻, H⁻ and H₂ need", "spin's_spread": {"r²SCAN": 0.056, "LAK": 0.052, "HSE06": 0.044}, "atom_with_the_most_spin_in_its_sphere": {"r²SCAN": "In 23", "LAK": "In 23", "HSE06": "In 23"}, "nuclei,_which_are_any_H_and_the_atoms_with_the_most_spin_or_contact_density": [{"nucleus": "¹¹⁵In of atom 23", "neighbours": "O at 2.02, 2.08, 2.29 and 2.53 Å; nearest metal Zn at 3.23 Å", "from_the_defect_Å": 2.04, "in_the_perfect_film": "O at 2.01, 2.03, 2.06 and 2.12 Å; nearest metal Ga at 3.32 Å", "moved_from_there_Å": 0.91, "spin_in_s,_p_and_d": {"r²SCAN": "0.107 0.060 0.002", "LAK": "0.115 0.067 -0.001", "HSE06": "0.124 0.061 0.003"}, "isotropic_coupling_MHz": {"r²SCAN": 3284, "LAK": 3253, "HSE06": 3514}, "principal_values_MHz": {"r²SCAN": [3221, 3224, 3405], "LAK": [3184, 3188, 3387], "HSE06": [3447, 3449, 3647]}}, {"nucleus": "¹⁷O of atom 142", "neighbours_(and_how_many_O_each_metal_has)": "Ga at 1.87 Å (4 O), Ga at 1.95 Å (5 O), In at 2.14 Å (5 O)", "from_the_defect_Å": 2.82, "in_the_perfect_film": "Ga at 1.84 Å (4 O), Ga at 1.85 Å (4 O), In at 2.15 Å (6 O)", "moved_from_there_Å": 0.28, "spin_in_s,_p_and_d": {"r²SCAN": "0.009 0.071 0.000", "LAK": "0.009 0.075 0.000", "HSE06": "0.010 0.071 0.000"}, "isotropic_coupling_MHz": {"r²SCAN": -83, "LAK": -87, "HSE06": -86}, "principal_values_MHz": {"r²SCAN": [-68, -69, -111], "LAK": [-73, -74, -115], "HSE06": [-70, -72, -116]}}, {"nucleus": "¹¹⁵In of atom 0", "neighbours": "O at 2.09, 2.14, 2.15, 2.18 and 2.31 Å; nearest metal Ga at 3.06 Å", "from_the_defect_Å": 2.05, "in_the_perfect_film": "O at 2.05, 2.11, 2.15, 2.19, 2.21 and 2.56 Å; nearest metal Ga at 2.96 Å", "moved_from_there_Å": 0.1, "spin_in_s,_p_and_d": {"r²SCAN": "0.031 0.022 0.008", "LAK": "0.030 0.023 0.008", "HSE06": "0.034 0.022 0.009"}, "isotropic_coupling_MHz": {"r²SCAN": 937, "LAK": 870, "HSE06": 948}, "principal_values_MHz": {"r²SCAN": [905, 911, 994], "LAK": [835, 840, 934], "HSE06": [915, 920, 1010]}}, {"nucleus": "¹⁷O of atom 147", "neighbours_(and_how_many_O_each_metal_has)": "Ga at 1.87 Å (4 O), Zn at 2.13 Å (4 O), In at 2.27 Å (5 O), In at 2.53 Å (4 O)", "from_the_defect_Å": 1.94, "in_the_perfect_film": "Ga at 1.83 Å (4 O), In at 2.10 Å (5 O), In at 2.12 Å (4 O)", "moved_from_there_Å": 0.86, "spin_in_s,_p_and_d": {"r²SCAN": "0.008 0.031 0.000", "LAK": "0.008 0.035 0.000", "HSE06": "0.009 0.028 0.000"}, "isotropic_coupling_MHz": {"r²SCAN": -73.1, "LAK": -75.5, "HSE06": -77.5}, "principal_values_MHz": {"r²SCAN": [-66.9, -67.2, -85.1], "LAK": [-69.1, -69.3, -88.0], "HSE06": [-71.1, -71.7, -89.8]}}, {"nucleus": "¹¹⁵In of atom 18", "neighbours": "O at 2.05, 2.08, 2.08, 2.27 and 2.48 Å; nearest metal In at 3.17 Å", "from_the_defect_Å": 4.04, "in_the_perfect_film": "O at 2.07, 2.09, 2.10, 2.10 and 2.24 Å; nearest metal Zn at 3.10 Å", "moved_from_there_Å": 0.28, "spin_in_s,_p_and_d": {"r²SCAN": "0.005 0.003 0.001", "LAK": "0.004 0.003 0.001", "HSE06": "0.005 0.003 0.001"}, "isotropic_coupling_MHz": {"r²SCAN": 147, "LAK": 121, "HSE06": 128}, "principal_values_MHz": {"r²SCAN": [142, 143, 154], "LAK": [117, 117, 129], "HSE06": [124, 125, 136]}}, {"nucleus": "¹¹⁵In of atom 12", "neighbours": "O at 2.05, 2.09, 2.18, 2.21 and 2.30 Å; nearest metal In at 3.32 Å", "from_the_defect_Å": 5.6, "in_the_perfect_film": "O at 2.06, 2.08, 2.14, 2.16 and 2.26 Å; nearest metal Zn at 2.98 Å", "moved_from_there_Å": 0.11, "spin_in_s,_p_and_d": {"r²SCAN": "0.005 0.002 0.001", "LAK": "0.004 0.003 0.001", "HSE06": "0.005 0.003 0.001"}, "isotropic_coupling_MHz": {"r²SCAN": 142, "LAK": 117, "HSE06": 132}, "principal_values_MHz": {"r²SCAN": [139, 139, 148], "LAK": [114, 115, 123], "HSE06": [128, 129, 138]}}], "ESR_pattern's_standard_deviation_mT": {"whole": {"r²SCAN": 351.8, "LAK": 346.5, "HSE06": 374.6}, "without_the_nucleus_that_adds_most": {"r²SCAN": 100.7, "LAK": 92.6, "HSE06": 101.0}}, "run_times": ["r²SCAN single point with spin, and hyperfine couplings, in VASP (167 atoms): 2,575 s on 16 vCPUs (AMD EPYC).", "LAK single point with spin, and hyperfine couplings, in VASP (167 atoms): 2,302 s on 16 vCPUs (AMD EPYC).", "HSE06 single point with spin, and hyperfine couplings, in VASP (167 atoms): 4,607 s on 32 vCPUs (AMD EPYC)."]}